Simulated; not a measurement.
{"formula": "Ba3Nb6Si4O26", "space_group": "P-62m", "property": "effective masses", "method": {"name": "r²SCAN without spin–orbit coupling or phonons, as the bare bands' conductivity masses, averaged over each edge's carriers at 300 K", "program": "The DFT code and BoltzTraP2 26.3.1", "known_error": "We have no test on bands as narrow as its holes', whose masses depend strongly on the functional, and whose real carriers often hop as small polarons, while in our tests the electrons' masses of 12 semiconductors were 8% off HSE06's."}, "notes": ["A carrier's mass is the harmonic mean over directions.", "The distance to the next band is the least at one k-point, among the states within 0.1 eV of the edge.", "The remaining notes are on the crystal's structure and ground state.", "The gap in r²SCAN is typically 20 to 30% too narrow, by our tests."], "values": {"electron_mass_mₑ": 1.2, "electron_masses_by_direction_mₑ": {"in the ab plane": 24, "along c": 0.42}, "electron_density_of_states_mass_mₑ": 3.3, "effective_density_of_conduction_states_at_300_K_per_cm3": 1.5e+20, "conduction_bottom_at": "Γ", "distance_to_the_next_conduction_band_eV": 0.23, "hole_mass_mₑ": 7.9, "hole_masses_by_direction_mₑ": {"in the ab plane": 20, "along c": 3.6}, "hole_density_of_states_mass_mₑ": 15, "effective_density_of_valence_states_at_300_K_per_cm3": 1.4e+21, "valence_top_at": "M", "distance_to_the_next_valence_band_eV": 0.0}, "structure": {"cell": {"a": 9.05, "c": 7.713}, "sites": [["Ba", "3f", 0.3978, 0, 0], ["Nb", "6i", 0.7619, 0, 0.2565], ["Si", "4h", "1/3", "2/3", 0.2924], ["O", "2d", "1/3", "2/3", 0.5], ["O", "3f", 0.7746, 0, 0], ["O", "3g", 0.7156, 0, 0.5], ["O", "6i", 0.1772, 0, 0.2703], ["O", "12l", 0.1837, 0.696, 0.2138]], "relaxed_in": "r²SCAN", "starting_structure": "a measured one from the Crystallography Open Database"}, "ground_state": {"method": "r²SCAN", "program": "dft", "energy_above_hull_meV_per_atom": 0, "magnetic_order": "none"}, "notes_on_the_results": {"notes": ["The valence band comes within 0.02 eV of its top at Γ too."]}, "run_times": {"this_property": ["r²SCAN single point with band energies, 5 runs (39 atoms, 3×3×3 k-mesh): from 21 s (bands at 20 k-points) to 2.1 min (bands at 320 k-points) on 16 vCPUs (AMD EPYC), summing to 6.5 min.", "r²SCAN single point with band energies (39 atoms, 3×3×3 k-mesh, bands at 1 k-point): 25 s on 4 vCPUs (AMD EPYC).", "BoltzTraP2, band interpolation and Boltzmann transport (39 atoms, 12 bands, 267 irreducible k-points): 7 s on 4 vCPUs (AMD EPYC).", "Together these used 1.8 vCPU-hours."]}}